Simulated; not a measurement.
{"formula": "PdSe2", "space_group": "Pa-3", "property": "relaxed structure and ground state", "method": {"name": "PBEsol", "program": "VASP 6.6.1", "in_general": "The crystal is relaxed with density functional theory in VASP, a plane-wave PAW code, using PBEsol, a GGA functional, with spin. DFT starts from a learned potential's guess (PET-MAD or PET-OMat) where that lies near the starting structure, and from the starting structure too where the guess goes far. A few collinear magnetic orders are tried wherever a moment survives, and the relaxation keeps the starting symmetry unless such an order lowers it. All this is at 0 K, for perfectly ordered crystals, without zero-point energy, spin–orbit coupling, a Hubbard U or long-range dispersion forces. VASP gives the energies, forces and stresses, and our own optimiser moves the atoms and the cell, with the stress corrected for the finite cutoff."}, "values": {"volume_Å3_per_atom": 19.41, "density_g_per_cm3": 7.54, "formation_energy_eV_per_atom": -0.301, "band_gap_eV": 0.0, "magnetic_order": "none"}, "structure": {"cell": {"a": 6.153}, "sites": [["Pd", "4a", 0, 0, 0], ["Se", "8c", 0.385, 0.385, 0.385]], "relaxed_in": "PBEsol", "starting_structure": "a measured one from the Crystallography Open Database", "before_relaxation": {"space_group": "Pbca", "cell": {"a": 5.72, "b": 5.8, "c": 7.67}, "sites": [["Pd", "4a", 0, 0, 0], ["Se", "8c", 0.11, 0.12, 0.41]]}}, "measured": ["The calculation began from the structure of COD 1539273 (Naturwissenschaften 44, 229, 1957)."], "notes_on_the_results": {"notes": ["Relaxed PdSe₂: space group Pa-3, 12 atoms in the primitive cell, 19.41 Å³ per atom, 7.54 g/cm³", "The crystal began in space group Pbca with 12 atoms in the primitive cell, and ended within 0.03 Å of this higher symmetry.", "Neighbours: Pd has 6 Se at 2.57 Å [PdSe₆ octahedron, angles 86 to 94°]. Se has 1 Se at 2.45 Å and 3 Pd at 2.57 Å.", "The strongest bonds, judged by their lengths, began as layers and now form a three-dimensional network. A bond that joins them, Pd–Se, has shortened from 3.28 to 2.57 Å.", "DFT ends in this structure from a learned potential's guess, which lay near the starting structure.", "Formation energy: −0.301 eV per atom, from fcc Pd (space group Fm-3m, ferromagnetic in PBEsol, unlike the real metal) and trigonal Se (space group P3_121).", "Magnetism: no moments. No lower state came from starting with parallel spins.", "Band gap (PBEsol): none, so it is a metal. The density of states at the Fermi level, averaged over about 0.1 eV, is 0.57 per eV per atom."]}, "run_times": {"this_calculation": ["VASP, PBEsol single point, 3 runs (12 atoms, light settings): from 52 s (96 k-points) to 1.7 min (96 k-points, spin-polarised) on 16 vCPUs (AMD EPYC), summing to 3.5 min.", "The learned potential PET-OMat, finite-difference Hessian to precondition DFT's relaxation, 3 runs (12 atoms): 10 to 12 s each on 4 vCPUs (AMD EPYC), summing to 33 s.", "VASP, PBEsol relaxation, 3 runs (12 atoms): from 2.9 min (96 k-points, 4 steps) to 8.1 min (36 k-points, 21 steps) on 16 vCPUs, summing to 18 min.", "VASP, PBEsol single point with band energies (12 atoms, 200 k-points, bands at 91 k-points): 2.9 min on 16 vCPUs (AMD EPYC).", "Together these used 6.6 vCPU-hours."]}}